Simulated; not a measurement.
{"formula": "YAl3Cl12", "space_group": "P3_112", "property": "band gap", "method": {"name": "HSE06, without phonons or spin–orbit coupling, but for the values that name the coupling", "program": "dft"}, "values": {"band_gap_eV": 5.56, "gap_type": "direct", "valence_top_at": "Γ", "conduction_bottom_at": "Γ", "least_direct_gap_eV": 5.56, "band_gap_with_spin_orbit_eV": 5.55}, "structure": {"cell": {"a": 10.339, "c": 15.325}, "sites": [["Y", "3a", 0.1692, 0.8308, "1/3"], ["Al", "3b", 0.9284, 0.0716, "5/6"], ["Al", "6c", 0.0301, 0.4428, 0.2654], ["Cl", "6c", 0.0094, 0.1754, 0.5144], ["Cl", "6c", 0.0206, 0.4781, 0.6088], ["Cl", "6c", 0.1581, 0.3391, 0.2845], ["Cl", "6c", 0.1613, 0.5035, 0.8042], ["Cl", "6c", 0.2799, 0.13, 0.3851], ["Cl", "6c", 0.5007, 0.1812, 0.8755]], "relaxed_in": "r²SCAN+rVV10", "starting_structure": "a calculated one from the Materials Project"}, "ground_state": {"method": "r²SCAN+rVV10", "program": "dft", "energy_above_hull_meV_per_atom": 39, "band_gap_eV": 4.55, "magnetic_order": "none"}, "notes_on_the_results": {"notes": ["The gap with spin–orbit coupling is HSE06's, less the 0.01 eV that the coupling takes from the gap in r²SCAN on this structure."], "on_the_method": {"known_error": "In our tests on ten ionic halides to which it gave 4 to 6 eV, HSE06 was 1.1 to 2.6 eV narrower than the measured band gap."}}, "run_times": {"this_property": ["HSE06 single point with band energies (48 atoms, 3 k-points, bands at 3 k-points): 71 s on 32 vCPUs (AMD EPYC).", "r²SCAN single point, 2 runs (48 atoms): 35 s (12 k-points) and 1.8 min (48 k-points) on 4 vCPUs (Intel Xeon).", "r²SCAN single point with band energies (48 atoms, 12 k-points, bands at 18 k-points): 4 s on one H100 GPU.", "r²SCAN single point with band energies (48 atoms, 12 k-points, bands at 3 k-points): 48 s on 4 vCPUs (Intel Xeon 6975P-C).", "r²SCAN+SOC single point with band energies (48 atoms, 12 k-points, with a search for the band edges over many further k-points): 4.7 min on 16 vCPUs (AMD EPYC).", "Together these used 2.1 vCPU-hours and 4 s of an H100.", "Of these, the runs added for a study of the band edges with spin–orbit coupling (methods run: r²SCAN, r²SCAN+SOC) used 88 vCPU-minutes and 4 s of an H100.", "A calculation may also rest on runs that weren't added for it."]}}